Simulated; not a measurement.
{"material": "amorphous Zr₈₂La₁₈ oxynitride with 42% N", "family": "amorphous high-κ oxides", "design": {"base": "Zr", "second": "La", "second_percent": 18, "third": null, "third_percent": 0, "fourth": null, "fourth_percent": 0, "nitrogen": 42}, "nominal_atomic_percent": {"La": 6.98, "N": 25.71, "O": 35.51, "Zr": 31.8}, "method": "The learned potential PET-MAD-S 1.6 cooled 6 melts of about 100 atoms (starting temperature 3800 to 4200 K) at 83 to 270 K/ps, with its pressure corrected to DFT's, to 45% of their starting temperature, and then to 300 K in a few ps. r²SCAN+rVV10 then relaxed each glass's atoms and volume at 0 K. Springs kept the hot anions from pairing. So fast a quench leaves more disorder than a real glass has, and the composition may really crystallise or unmix. VASP then calculated the cells in r²SCAN+rVV10 at one k-point, without spin. A cell counts as relaxed if no force is over 0.15 eV/Å. A learned potential proposes how the ions follow a strain or a field, and directions in which it slides are pinned. That can leave one cell's modulus a fifth too high. The moduli are Voigt's averages, an upper bound. Neighbours are counted within 1.32 times the cation's usual distance to its three nearest anions, and their means are over the cations. The mean bond length averages each kind of bond's median. The formation energy is from the elements' crystals and molecules, whose runs had their own cutoff and k-meshes, with no correction. The electrons' responses are plain r²SCAN's. The spectrum is of independent electrons on a finer mesh, with the empty bands raised by HSE06's shift. Tauc's line is fitted where α is 30,000 to 200,000 per cm, and no gap is given where it ends well below the cells' lowest transitions. The index is at 633 nm, from ε∞ in a finite field, with that spectrum's dispersion.", "check_against_measurements": {"summary": "Against measurements on dense films and bulk glasses of oxides and oxynitrides, this method's mean error, and its root-mean-square error in a change, were: density 1% low and 5% (45 cases); Young's modulus 18% low and 21% (29 cases); index 1% high and 3% (34 cases); dielectric constant κ 3% low and 37% (76 cases); Tauc gap 13% low and 23% (31 cases, and 1 with no value). Over amorphous materials of all sorts, they were 1% high and 2% for 50 bond lengths, and 1% high and 13% for 53 coordination numbers. No formation energy or thermal conductivity was compared.", "properties": {"density": {"bar": "met", "least_change_taken_as_resolved": "12%"}, "Young's modulus": {"bar": "missed, with an error in a change of 21% (23% among films), against a bar of 11% and 64% for predicting no change", "least_change_taken_as_resolved": "26%"}, "refractive index": {"bar": "missed, with an error in a change of 4.1% among films, against a bar of 3.5% and 19% for predicting no change", "least_change_taken_as_resolved": "7%"}, "dielectric constant κ": {"bar": "missed, with an error in a change of 37% (45% among films), against a bar of 15% and 90% for predicting no change", "least_change_taken_as_resolved": "57%"}, "Tauc gap": {"bar": "missed, with an error in a change of 23%, against a bar of 9% and 39% for predicting no change", "least_change_taken_as_resolved": "26%"}, "mean bond length": {"bar": "missed, with an error in a change of 2.7% among films, against a bar of 2% and 22% for predicting no change", "least_change_taken_as_resolved": "4%"}, "mean coordination number": {"bar": "missed, with an error in a change of 13% (15% among films), against a bar of 10% and 69% for predicting no change", "least_change_taken_as_resolved": "17%"}}}, "known_limit": "In the comparison with measurements, five of nine films with much La or Zr had a calculated κ of 1.6 to 1.8 times the measured one, though two of LaLuO₃ had a third too little. So a rise in κ that comes from adding either may not be real.", "density_g_per_cm3": {"mean": 5.75, "standard_error": 0.053, "cells": 6}, "youngs_modulus_gpa": {"mean": 133.057, "standard_error": 7.523, "cells": 6}, "refractive_index": {"mean": 2.503, "standard_error": 0.021, "cells": 4}, "static_dielectric_constant": {"mean": 28.206, "standard_error": 0.661, "cells": 4}, "tauc_gap_ev": {"mean": 3.136, "standard_error": 0.12, "cells": 4}, "mean_coordination": {"mean": 6.06, "standard_error": 0.071, "cells": 6}, "mean_bond_length_angstrom": {"mean": 2.237, "standard_error": 0.004, "cells": 6}, "formation_energy_ev_per_atom": {"mean": -2.795, "standard_error": 0.01, "cells": 6}, "reuss_lower_bound_on_youngs_modulus_gpa": 120.012, "neighbours": {"La": {"N": {"number": 2.262, "median_distance_angstrom": 2.635}, "O": {"number": 4.69, "median_distance_angstrom": 2.509}}, "N": {"La": {"number": 0.617, "median_distance_angstrom": 2.635}, "Zr": {"number": 3.494, "median_distance_angstrom": 2.159}}, "O": {"La": {"number": 0.929, "median_distance_angstrom": 2.509}, "Zr": {"number": 2.717, "median_distance_angstrom": 2.152}}, "Zr": {"N": {"number": 2.832, "median_distance_angstrom": 2.159}, "O": {"number": 3.032, "median_distance_angstrom": 2.152}}}, "spectrum": {"note": "Near and below the gap it includes the defect states that so fast a quench leaves.", "photon_energy_ev": [2.1, 2.6, 3.1, 3.6, 4.1, 4.6, 5.1, 5.6, 6.1], "epsilon_2": [0.0, 0.0, 0.037, 0.556, 1.811, 3.691, 5.102, 5.785, 6.148]}, "notes_on_the_results": {"remarks": ["1 of the 6 melts showed Bragg peaks at first, and ended amorphous only when cooled again, faster.", "HSE06's highest filled and lowest empty levels at Γ, which may be a defect's, lie 3.26, 3.45, 2.91, 3.15 eV apart in the cells. It puts the six levels on each side of the gap 0.81 eV further apart, on average, than r²SCAN does.", "Tauc's line is fitted to the cells' mean r²SCAN spectrum of independent electrons, raised by that much, where α is 30,000 to 200,000 cm⁻¹. α first reaches 10,000 cm⁻¹ at 3.30 eV and 100,000 cm⁻¹ at 4.00 eV.", "The cells' own indices are 2.485, 2.457, 2.557, 2.511, and those cells' mean density is 5.727 g/cm³."]}, "run_times": ["melt and quench on the learned potential PET-MAD-S 1.6 (with VASP's single points, to correct its pressure), 6 runs (98 to 103 atoms): 8,454 to 13,068 s each on 4 vCPUs (AMD EPYC).", "r²SCAN+rVV10 relaxation in VASP, 6 runs (98 to 103 atoms): 488 to 2,597 s each on 16 vCPUs (AMD EPYC, Intel Xeon).", "r²SCAN response to a field in VASP, 4 runs (98 to 103 atoms): 1,945 to 4,017 s each on 16 vCPUs (AMD EPYC, Intel Xeon).", "r²SCAN+rVV10 force constants in VASP, 4 runs (98 to 103 atoms): 690 to 1,187 s each on 16 vCPUs (AMD EPYC).", "r²SCAN+rVV10 elastic constants in VASP, 6 runs (98 to 103 atoms): 1,160 to 2,022 s each on 16 vCPUs (AMD EPYC, Intel Xeon).", "HSE06 levels in VASP, 4 runs (98 to 103 atoms): 486 to 554 s each on 16 vCPUs (AMD EPYC, Intel Xeon).", "r²SCAN optical spectrum in VASP, 4 runs (98 to 103 atoms): 925 to 1,694 s each on 16 vCPUs (AMD EPYC)."]}